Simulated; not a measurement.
{"formula": "Rb2Si2O5", "space_group": "C2/c", "property": "Seebeck coefficient against doping and temperature", "of": {"carriers": "electrons"}, "method": {"name": "Boltzmann equation at a constant relaxation time, on HSE06's bands with spin–orbit coupling, as our own script fitted them to its levels and r²SCAN's", "program": "The DFT code and BoltzTraP2 26.3.1", "known_error": "In our only tests with gaps over 1 eV in r²SCAN, on three oxides and TiCoSb, whose gaps reach 2.2 eV, it fell short of all 14 measured coefficients, typically by a third. Our checks add no k-points between the lines that a note describes, so a value can occasionally be off by several times what they show, above all where many bands cross near an edge, as in a supercell."}, "notes": ["Each mass is that of one parabolic band with as many electrons and the same conductivity or Seebeck coefficient.", "The values without an axis are for grains of all orientations side by side. In so low a symmetry the axes are the conductivity's principal ones, which are found anew at each doping and temperature.", "While one sign of carrier conducts, the coefficient depends on how the relaxation time changes with energy, and not on its length. The second set of values has scattering in proportion to the density of states, which in doped crystals missed measurements by more, nearly always falling short, and sometimes had the wrong sign.", "The highest power factor is sought among the dopings of 10¹⁷ to 10²¹ per cm³ that give the coefficient the carriers' own sign, and leave the Fermi level within 0.5 eV of the gap.", "Doping only moves the Fermi level in the static crystal's bands, which is crude at 10²¹ per cm³. Phonon drag and polarons are left out, and whether the crystal can be so doped or so heated isn't calculated.", "The remaining notes are on the crystal's structure and ground state.", "The gap in r²SCAN is typically 20 to 30% too narrow, by our tests."], "caution": "Some of these results are doubtful; see the notes after them.", "values": {"net_doping_per_cm3": [1e+18, 1e+19, 1e+20, 1e+21], "seebeck_coefficient_microvolt_per_K": {"300 K": [-398, -208, -65, null], "600 K": [-488, -292, -119, null], "900 K": [-540, -344, -160, null]}, "seebeck_coefficient_with_scattering_by_density_of_states_microvolt_per_K": {"300 K": [-354, -168, -43, null], "600 K": [-442, -248, -85, null], "900 K": [-493, -297, -119, null]}, "seebeck_coefficient_by_axis_microvolt_per_K": {"best conducting": {"300 K": [-398, -208, -65, null], "600 K": [-488, -292, -120, null], "900 K": [-541, -344, -161, null]}, "second": {"300 K": [-398, -208, -65, null], "600 K": [-488, -292, -120, null], "900 K": [-541, -344, -161, null]}, "third": {"300 K": [-398, -207, -65, null], "600 K": [-487, -291, -117, null], "900 K": [-538, -341, -157, null]}}, "conductivity_over_relaxation_time_1e18_per_ohm_m_s": {"300 K": [0.059, 0.58, 5.7, null], "600 K": [0.057, 0.57, 5.6, null], "900 K": [0.056, 0.56, 5.5, null]}, "conductivity_over_relaxation_time_by_axis_1e18_per_ohm_m_s": {"best conducting": {"300 K": [0.061, 0.61, 5.9, null], "600 K": [0.06, 0.6, 5.9, null], "900 K": [0.059, 0.59, 5.8, null]}, "second": {"300 K": [0.06, 0.59, 5.8, null], "600 K": [0.058, 0.58, 5.7, null], "900 K": [0.057, 0.57, 5.6, null]}, "third": {"300 K": [0.055, 0.55, 5.3, null], "600 K": [0.053, 0.53, 5.2, null], "900 K": [0.052, 0.52, 5.0, null]}}, "fermi_level_above_the_conduction_band_bottom_eV": {"300 K": [-0.05, 0.02, 0.16, null], "600 K": [-0.16, -0.04, 0.14, null], "900 K": [-0.29, -0.11, 0.12, null]}, "conductivity_mass_in_electron_masses": {"300 K": [0.48, 0.48, 0.5, null], "600 K": [0.49, 0.49, 0.51, null], "900 K": [0.5, 0.5, 0.52, null]}, "seebeck_mass_in_electron_masses": {"300 K": [0.48, 0.48, 0.48, null], "600 K": [0.48, 0.48, 0.48, null], "900 K": [0.48, 0.48, 0.48, null]}, "highest_power_factor_over_relaxation_time_1e10_W_per_m_K2_s": {"300 K": 2.9, "600 K": 8.0, "900 K": 14}, "doping_at_that_power_factor_per_cm3": {"300 K": 3e+19, "600 K": 8e+19, "900 K": 1e+20}, "seebeck_coefficient_at_that_power_factor_microvolt_per_K": {"300 K": -133, "600 K": -134, "900 K": -136}, "gap_of_these_bands_eV": 5.78}, "structure": {"cell": {"a": 10.142, "b": 8.417, "c": 14.752, "beta": 89.79}, "sites": [["Rb", "8f", 0.0799, 0.1132, 0.1038], ["Rb", "8f", 0.1512, 0.4004, 0.5727], ["Si", "8f", 0.1142, 0.2056, 0.8191], ["Si", "8f", 0.1394, 0.4122, 0.2941], ["O", "4e", 0, 0.3482, 0.25], ["O", "4e", 0, 0.8632, 0.25], ["O", "8f", 0.0814, 0.1684, 0.9211], ["O", "8f", 0.1307, 0.3943, 0.7959], ["O", "8f", 0.1683, 0.3349, 0.3888], ["O", "8f", 0.2466, 0.3767, 0.2127]], "relaxed_in": "r²SCAN", "starting_structure": "a calculated one from the Materials Project"}, "ground_state": {"method": "r²SCAN", "program": "dft", "energy_above_hull_meV_per_atom": 10, "magnetic_order": "none"}, "notes_on_the_results": {"notes": ["The bands are r²SCAN's, corrected by a fit to HSE06's own levels at 34 k-points. Near the edges the fit misses a point that is left out of it by about 1 meV, on average.", "The bands have a gap of 5.78 eV, against a gap of 4.76 eV in r²SCAN with spin–orbit coupling.", "The sums count the calculated bands' states within 1.2 eV of the band edges, with BoltzTraP2's limit on the Fermi function's argument (fd._FD_XMAX) set to 60. For the second set, our script finds the mean squared velocity at each energy in bins of 0.005 meV, on up to eight randomly shifted k-meshes.", "BoltzTraP2 interpolated the bands from 861 k-points that symmetry leaves distinct, and misses further points near the edges by about 1 meV. The crystal's lattice planes lie up to 14.8 Å apart, so each k-point near a band edge was put on a line of 16 across the zone, at right angles to those planes. As a check, the sums were repeated with lines of half as many, and with a Fourier series that is smoother from one line to the next, each time with other random shifts. That changes the given tables of Seebeck coefficients and conductivities by 3% or less, with a coefficient's size taken as at least 86 μV/K and at most 500.", "A null Seebeck coefficient at one doping is where the Fermi level would lie over 0.5 eV beyond the gap, which wasn't calculated.", "The remaining notes are on the crystal's structure and ground state.", "The crystal's relaxation moved far from the starting structure.", "The crystal lies 10 meV per atom above another structure of this formula, one built by analogy with a form of Cs₂Si₂O₅, in space group P2_1/c."]}, "run_times": {"this_property": ["r²SCAN+SOC single point with band energies, 4 runs (36 atoms, 16 k-points): from 21 s (bands at 4 k-points) to 1.7 min (bands at 24 k-points) on 16 vCPUs, summing to 3.7 min.", "Gaussian-process model of a hybrid's correction to the bands, 3 runs: 1 s each on 4 vCPUs (AMD EPYC), summing to 3 s.", "HSE06+SOC single point with band energies, 5 runs (36 atoms, 9 k-points, bands at 6 k-points, light settings): 1.8 to 2.7 min each on 32 vCPUs (Intel Xeon), summing to 11 min.", "r²SCAN+SOC single point with band energies, 11 runs (36 atoms, 16 k-points): from 1.9 min (bands at 71 k-points) to 6.0 min (bands at 72 k-points) on 16 vCPUs (Intel Xeon), summing to 28 min.", "BoltzTraP2, band interpolation and Boltzmann transport, 3 runs (36 atoms, 18 bands): from 21 s (433 irreducible k-points) to 39 s (861 irreducible k-points) on 4 vCPUs (AMD EPYC), summing to 82 s.", "Together these used 14 vCPU-hours."]}}